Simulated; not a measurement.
{"series": "The residual resistivity of Al3Sc (L12) with O between the sites", "what_changes": "their number", "about": "These values are gathered from the members' own records, and the series may have further members that aren't given here. A pair of members is compared in the methods that have both. The methods disagree on it if two put it in opposite orders, each by more than any stated margin, and it's otherwise too close to tell if one is within that margin. Signs are counted likewise. A percentage is null where the mean size is within the margin. Agreement between methods doesn't show that they're right.", "quantities": [{"quantity": "the residual resistivity, in µΩ·cm", "methods_and_checks": ["The Kubo–Greenwood formula on plane-wave DFT in VASP, with our own extrapolation from an added scattering rate η to none, in three random supercells of about 200 sites, with their atoms at rest after relaxations by a learned potential and then PBEsol. That potential alone chose the place between the sites. The cells' scatter leaves a value unsure by several per cent or more, in all the methods alike, so close members' order is unsure. We didn't calculate whether a crystal would hold so much disorder. We compared about 680 of our results with about 3 defects for each 100 sites, in PBEsol, with the dilute limit by another method and program, which they needn't match exactly. In hosts with ample carriers, about 530 defects with no spin gave a median of 0.99 times that limit, with four fifths between 0.78 and 1.22 times, and all between 0.3 and 2.5. Another 70 weak scatterers, whose limit is under 5 µΩ·cm, gave 0.8 to 2.3 times, and 34 that were run with spin 0.2 to 1.9. In semimetals and other hosts with few carriers, 46 gave 0.1 to 3.3 times. That leaves out the cases that we call unresolved and ten whose guests lay in another place, and no larger amount was compared. The functionals share these errors, so their spread is no bound on them. This method narrowly passed its lab check on crystals. r²SCAN (or PBEsol, for three with moments) was off by a factor of 1.32 on average, where our limit for passing is 1.35, against the measured residual resistivities of 21 crystals with 2 to 26% of vacancies or solutes. It gave 0.6 to 1.3 times the measured value, but 3.5 times for one nitride whose perfect crystal is unstable. It put in the right order all ten pairs that differ only in amount, and whose measured values differ by over 20%. None had interstitials or exchanged atoms, and none was of NiAl, TiN, Ru, Mo, Rh or Ir."], "members": [{"member": "2.9 for each 100 of all its sites", "r²SCAN": 42.8, "PBEsol": 43.2, "LDA": 43.5}, {"member": "5.8 for each 100 of all its sites", "r²SCAN": 84.6, "PBEsol": 84.9, "LDA": 85.5}, {"member": "12.0 for each 100 of all its sites", "r²SCAN": 156.0, "PBEsol": 152.0, "LDA": 152.0}], "agreement": {"margin": 2.0, "all methods": {"on_each_member's_sign": {"agree": 3, "disagree": 0}, "on_each_pair's_order": {"agree": 3, "disagree": 0}}, "PBEsol against r²SCAN": {"on_each_member's_sign": {"agree": 3, "disagree": 0}, "on_each_pair's_order": {"agree": 3, "disagree": 0}, "mean_difference": -1.1, "mean_absolute_difference_as_percent_of_the_mean_size": 1.7, "mean_absolute_difference_in_changes_between_members_as_percent_of_their_mean_size": 3.9}, "LDA against r²SCAN": {"on_each_member's_sign": {"agree": 3, "disagree": 0}, "on_each_pair's_order": {"agree": 3, "disagree": 0}, "mean_difference": -0.8, "mean_absolute_difference_as_percent_of_the_mean_size": 2.0, "mean_absolute_difference_in_changes_between_members_as_percent_of_their_mean_size": 4.3}}}]}